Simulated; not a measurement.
{"formula": "Ir", "space_group": "Fm-3m", "property": "relaxed structure and ground state", "method": {"name": "PBEsol", "program": "dft", "in_general": "The crystal is relaxed with density functional theory in a plane-wave PAW code, using PBEsol, a GGA functional, with spin. DFT starts from a learned potential's guess (PET-MAD or PET-OMat) where that lies near the starting structure, and from the starting structure too where the guess goes far. A few collinear magnetic orders are tried wherever a moment survives, and the relaxation keeps the starting symmetry unless such an order lowers it. All this is at 0 K, for perfectly ordered crystals, without zero-point energy, spin–orbit coupling, a Hubbard U or long-range dispersion forces."}, "structure": {"cell": {"a": 3.83}, "sites": [["Ir", "4a", 0, 0, 0]], "relaxed_in": "PBEsol", "starting_structure": "a measured one from the Crystallography Open Database", "before_relaxation": {"space_group": "Fm-3m", "cell": {"a": 3.839}, "sites": [["Ir", "4a", 0, 0, 0]]}}, "values": {"volume_Å3_per_atom": 14.05, "density_g_per_cm3": 22.72, "formation_energy_eV_per_atom": 0.0, "band_gap_eV": 0.0, "magnetic_order": "none"}, "measured": ["Measured at an unlisted temperature: a = 3.839 Å (Wyckoff, Crystal Structures, volume 1, 1963; COD 9008470). The relaxed volume is 0.7% smaller."], "notes_on_the_results": {"notes": ["Relaxed Ir: space group Fm-3m, 1 atom in the primitive cell, 14.05 Å³ per atom, 22.72 g/cm³", "Neighbours: Ir has 12 Ir at 2.71 Å [cuboctahedron].", "Formation energy: 0.000 eV per atom, from fcc Ir (space group Fm-3m).", "Magnetism: no moments. No lower state came from starting with parallel or opposed spins.", "Band gap (PBEsol): none, so it is a metal. The density of states at the Fermi level, averaged over about 0.1 eV, is 0.90 per eV per atom."]}, "run_times": {"this_calculation": ["PBEsol single point, 5 runs: from 1 s (1 atom, 9×9×9 k-mesh, spin-polarised) to 5 s (2 atoms, 2,048 k-points, spin-polarised, light settings) on 4 vCPUs, summing to 12 s.", "PBEsol relaxation, 2 runs (1 atom): 3 s (18×18×18 k-mesh, 5 steps) and 5 s (24×24×24 k-mesh, 4 steps) on 4 vCPUs (AMD EPYC).", "PBEsol single point with band energies (1 atom, 15×15×15 k-mesh, bands at 413 k-points): 2 s on 4 vCPUs (AMD EPYC).", "Together these used 88 vCPU-seconds."]}}